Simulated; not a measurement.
{"formula": "Ca7CuPt2O12", "space_group": "C2", "property": "infrared spectrum", "method": {"name": "r²SCAN, from the harmonic vibrations at Γ and the Born charges, with those charges from Berry phases, and with the electronic permittivity in HSE06", "program": "dft", "known_error": "In our tests of r²SCAN on 200 measured infrared and Raman lines of 41 crystals, half of the frequencies were within 1.6% and nine in ten within 7%, soft ones worst, but no intensity was compared with a measurement; none of those tests was on a magnet."}, "notes": ["In our tests HSE06's electronic permittivity was 5% below the measured one in MnO, and 7 to 25% below PBEsol+U's in four oxides.", "By symmetry, the optical modes are 30A + 33B, seen in both Raman and infrared spectra.", "Only a few kinds of bond are examined in naming a mode's motion, so it may also stretch others.", "The lines are at their harmonic, transverse frequencies. Stability away from Γ wasn't calculated. Intensities are areas, averaged over directions and for a mole of the formula as it's written. A relative one has the largest as 100. Brackets give the direction of the field that is absorbed. Only the main shares of the kinetic energy are given.", "The values leave out spin–orbit coupling.", "The remaining notes are on the crystal's structure and ground state.", "r²SCAN binds monovalent Cu in oxides too weakly against divalent Cu and the metal, by about 0.1 eV for each Cu atom in our test against measurement. So it makes Cu₂O unstable against CuO and Cu, though the real one is stable.", "r²SCAN can choose the wrong magnetic order, or give one to a crystal that really has none."], "caution": "The crystal's structure or ground state is in some doubt; see the notes after the results.", "values": {"infrared_active_lines": 63, "strongest_line_cm-1": 521, "its_intensity_km_per_mol": 1884, "total_intensity_km_per_mol": 13743, "highest_polar_longitudinal_frequency_cm-1": 672, "lines": [{"frequency_cm-1": 104, "symmetry": "B (⊥ b)", "relative_intensity": 3, "raman_active": true, "kinetic_energy": "Ca 37%, O 26%, Cu 21%"}, {"frequency_cm-1": 109, "symmetry": "A (∥ b)", "relative_intensity": 0, "raman_active": true, "kinetic_energy": "Cu 49%, Ca 28%"}, {"frequency_cm-1": 115, "symmetry": "B (⊥ b)", "relative_intensity": 5, "raman_active": true, "kinetic_energy": "Pt 52%, O 26%, Ca 18%"}, {"frequency_cm-1": 128, "symmetry": "A (∥ b)", "relative_intensity": 0, "raman_active": true, "kinetic_energy": "Pt 68%, O 18%"}, {"frequency_cm-1": 137, "symmetry": "B (⊥ b)", "relative_intensity": 12, "raman_active": true, "kinetic_energy": "Ca 60%, O 27%"}, {"frequency_cm-1": 143, "symmetry": "A (∥ b)", "relative_intensity": 20, "raman_active": true, "kinetic_energy": "Ca 43%, O 23%, Pt 21%"}, {"frequency_cm-1": 147, "symmetry": "A (∥ b)", "relative_intensity": 0, "raman_active": true, "kinetic_energy": "Ca 71%"}, {"frequency_cm-1": 149, "symmetry": "B (⊥ b)", "relative_intensity": 6, "raman_active": true, "kinetic_energy": "Ca 51%, O 43%"}, {"frequency_cm-1": 158, "symmetry": "B (⊥ b)", "relative_intensity": 12, "raman_active": true, "kinetic_energy": "Ca 70%, O 17%"}, {"frequency_cm-1": 158, "symmetry": "A (∥ b)", "relative_intensity": 0, "raman_active": true, "kinetic_energy": "Ca 42%, Pt 41%, O 16%"}, {"frequency_cm-1": 161, "symmetry": "B (⊥ b)", "relative_intensity": 0, "raman_active": true, "kinetic_energy": "Ca 69%, O 18%"}, {"frequency_cm-1": 167, "symmetry": "A (∥ b)", "relative_intensity": 0, "raman_active": true, "kinetic_energy": "Ca 93%"}, {"frequency_cm-1": 172, "symmetry": "B (⊥ b)", "relative_intensity": 13, "raman_active": true, "kinetic_energy": "Ca 51%, Pt 17%, Cu 17%"}, {"frequency_cm-1": 181, "symmetry": "B (⊥ b)", "relative_intensity": 2, "raman_active": true, "kinetic_energy": "Ca 68%, O 31%"}, {"frequency_cm-1": 181, "symmetry": "A (∥ b)", "relative_intensity": 2, "raman_active": true, "kinetic_energy": "Ca 75%, Pt 16%"}, {"frequency_cm-1": 190, "symmetry": "B (⊥ b)", "relative_intensity": 7, "raman_active": true, "kinetic_energy": "Ca 73%"}, {"frequency_cm-1": 199, "symmetry": "A (∥ b)", "relative_intensity": 1, "raman_active": true, "kinetic_energy": "O 51%, Ca 49%"}, {"frequency_cm-1": 200, "symmetry": "B (⊥ b)", "relative_intensity": 7, "raman_active": true, "kinetic_energy": "Ca 58%, O 38%"}, {"frequency_cm-1": 204, "symmetry": "A (∥ b)", "relative_intensity": 35, "raman_active": true, "kinetic_energy": "Ca 71%, O 16%"}, {"frequency_cm-1": 217, "symmetry": "A (∥ b)", "relative_intensity": 2, "raman_active": true, "kinetic_energy": "Ca 54%, O 43%"}, {"frequency_cm-1": 218, "symmetry": "B (⊥ b)", "relative_intensity": 38, "raman_active": true, "kinetic_energy": "Ca 66%, O 23%"}, {"frequency_cm-1": 228, "symmetry": "B (⊥ b)", "relative_intensity": 2, "raman_active": true, "kinetic_energy": "Ca 54%, Cu 24%, O 19%"}, {"frequency_cm-1": 230, "symmetry": "A (∥ b)", "relative_intensity": 0, "raman_active": true, "kinetic_energy": "Ca 71%, O 21%"}, {"frequency_cm-1": 235, "symmetry": "B (⊥ b)", "relative_intensity": 3, "raman_active": true, "kinetic_energy": "Ca 77%, O 18%"}, {"frequency_cm-1": 250, "symmetry": "B (⊥ b)", "relative_intensity": 3, "raman_active": true, "kinetic_energy": "O 61%, Ca 36%"}, {"frequency_cm-1": 258, "symmetry": "A (∥ b)", "relative_intensity": 12, "raman_active": true, "kinetic_energy": "Ca 85%"}, {"frequency_cm-1": 260, "symmetry": "A (∥ b)", "relative_intensity": 0, "raman_active": true, "kinetic_energy": "O 87%"}, {"frequency_cm-1": 265, "symmetry": "B (⊥ b)", "relative_intensity": 2, "raman_active": true, "kinetic_energy": "Ca 71%, O 18%"}, {"frequency_cm-1": 272, "symmetry": "B (⊥ b)", "relative_intensity": 2, "raman_active": true, "kinetic_energy": "Ca 42%, O 39%"}, {"frequency_cm-1": 275, "symmetry": "A (∥ b)", "relative_intensity": 6, "raman_active": true, "kinetic_energy": "O 64%, Ca 34%"}, {"frequency_cm-1": 281, "symmetry": "B (⊥ b)", "relative_intensity": 4, "raman_active": true, "kinetic_energy": "Ca 63%, O 29%"}, {"frequency_cm-1": 286, "symmetry": "A (∥ b)", "relative_intensity": 0, "raman_active": true, "kinetic_energy": "O 50%, Ca 48%"}, {"frequency_cm-1": 302, "symmetry": "B (⊥ b)", "relative_intensity": 14, "raman_active": true, "kinetic_energy": "O 75%"}, {"frequency_cm-1": 308, "symmetry": "A (∥ b)", "relative_intensity": 0, "raman_active": true, "kinetic_energy": "O 56%, Ca 42%"}, {"frequency_cm-1": 316, "symmetry": "A (∥ b)", "relative_intensity": 9, "raman_active": true, "kinetic_energy": "O 81%"}, {"frequency_cm-1": 316, "symmetry": "B (⊥ b)", "relative_intensity": 2, "raman_active": true, "kinetic_energy": "O 55%, Ca 29%"}, {"frequency_cm-1": 316, "symmetry": "B (⊥ b)", "relative_intensity": 6, "raman_active": true, "kinetic_energy": "O 48%, Ca 47%"}, {"frequency_cm-1": 331, "symmetry": "B (⊥ b)", "relative_intensity": 5, "raman_active": true, "kinetic_energy": "O 81%"}, {"frequency_cm-1": 338, "symmetry": "A (∥ b)", "relative_intensity": 2, "raman_active": true, "kinetic_energy": "O 83%, Ca 15%"}, {"frequency_cm-1": 350, "symmetry": "A (∥ b)", "relative_intensity": 3, "raman_active": true, "kinetic_energy": "O 92%"}, {"frequency_cm-1": 360, "symmetry": "B (⊥ b)", "relative_intensity": 8, "raman_active": true, "kinetic_energy": "O 88%"}, {"frequency_cm-1": 367, "symmetry": "A (∥ b)", "relative_intensity": 3, "raman_active": true, "kinetic_energy": "O 92%"}, {"frequency_cm-1": 381, "symmetry": "B (⊥ b)", "relative_intensity": 2, "raman_active": true, "kinetic_energy": "O 80%"}, {"frequency_cm-1": 384, "symmetry": "A (∥ b)", "relative_intensity": 0, "raman_active": true, "kinetic_energy": "O 96%"}, {"frequency_cm-1": 385, "symmetry": "B (⊥ b)", "relative_intensity": 2, "raman_active": true, "kinetic_energy": "O 93%"}, {"frequency_cm-1": 414, "symmetry": "B (⊥ b)", "relative_intensity": 53, "raman_active": true, "kinetic_energy": "O 83%"}, {"frequency_cm-1": 415, "symmetry": "A (∥ b)", "relative_intensity": 18, "raman_active": true, "kinetic_energy": "O 90%"}, {"frequency_cm-1": 425, "symmetry": "B (⊥ b)", "relative_intensity": 65, "raman_active": true, "kinetic_energy": "O 64%, Ca 33%"}, {"frequency_cm-1": 439, "symmetry": "B (⊥ b)", "relative_intensity": 22, "raman_active": true, "kinetic_energy": "O 75%, Cu 20%", "motion": "stretches Cu–O"}, {"frequency_cm-1": 456, "symmetry": "A (∥ b)", "relative_intensity": 0, "raman_active": true, "kinetic_energy": "O 98%"}, {"frequency_cm-1": 492, "symmetry": "A (∥ b)", "relative_intensity": 0, "raman_active": true, "kinetic_energy": "O 95%", "motion": "stretches Cu–O"}, {"frequency_cm-1": 521, "symmetry": "B (⊥ b)", "relative_intensity": 100, "raman_active": true, "kinetic_energy": "O 84%", "motion": "stretches Pt–O"}, {"frequency_cm-1": 528, "symmetry": "A (∥ b)", "relative_intensity": 53, "raman_active": true, "kinetic_energy": "O 88%", "motion": "stretches Pt–O"}, {"frequency_cm-1": 532, "symmetry": "B (⊥ b)", "relative_intensity": 41, "raman_active": true, "kinetic_energy": "O 87%", "motion": "stretches Pt–O"}, {"frequency_cm-1": 563, "symmetry": "A (∥ b)", "relative_intensity": 18, "raman_active": true, "kinetic_energy": "O 90%", "motion": "stretches Pt–O"}, {"frequency_cm-1": 572, "symmetry": "A (∥ b)", "relative_intensity": 29, "raman_active": true, "kinetic_energy": "O 90%", "motion": "stretches Pt–O"}, {"frequency_cm-1": 579, "symmetry": "B (⊥ b)", "relative_intensity": 56, "raman_active": true, "kinetic_energy": "O 88%", "motion": "stretches Pt–O"}, {"frequency_cm-1": 610, "symmetry": "A (∥ b)", "relative_intensity": 0, "raman_active": true, "kinetic_energy": "O 99%", "motion": "stretches Pt–O"}, {"frequency_cm-1": 615, "symmetry": "B (⊥ b)", "relative_intensity": 0, "raman_active": true, "kinetic_energy": "O 99%", "motion": "stretches Pt–O"}, {"frequency_cm-1": 627, "symmetry": "A (∥ b)", "relative_intensity": 8, "raman_active": true, "kinetic_energy": "O 99%", "motion": "stretches Pt–O"}, {"frequency_cm-1": 629, "symmetry": "B (⊥ b)", "relative_intensity": 4, "raman_active": true, "kinetic_energy": "O 99%", "motion": "stretches Pt–O"}, {"frequency_cm-1": 634, "symmetry": "B (⊥ b)", "relative_intensity": 0, "raman_active": true, "kinetic_energy": "O 99%", "motion": "stretches Pt–O"}, {"frequency_cm-1": 645, "symmetry": "A (∥ b)", "relative_intensity": 1, "raman_active": true, "kinetic_energy": "O 100%", "motion": "stretches Pt–O"}]}, "structure": {"cell": {"a": 9.145, "b": 9.311, "c": 6.487, "beta": 91.1}, "sites": [["Ca", "2a", 0, 0, 0], ["Ca", "2a", 0, 0.3582, 0], ["Ca", "2b", 0, 0.2104, 0.5], ["Ca", "4c", 0.1808, 0.6836, 0.1341], ["Ca", "4c", 0.1867, 0.5415, 0.6322], ["Cu", "2b", 0, 0.8036, 0.5], ["Pt", "4c", 0.246, 0.8693, 0.75], ["O", "4c", 0.0641, 0.4741, 0.3034], ["O", "4c", 0.0557, 0.7645, 0.793], ["O", "4c", 0.1359, 0.0518, 0.6868], ["O", "4c", 0.1372, 0.1878, 0.1822], ["O", "4c", 0.2131, 0.8038, 0.456], ["O", "4c", 0.2375, 0.4274, 0.9505]], "relaxed_in": "r²SCAN", "starting_structure": "a measured one from the Crystallography Open Database"}, "ground_state": {"method": "r²SCAN", "program": "dft", "energy_above_hull_meV_per_atom": 15, "magnetic_order": "ferromagnetic", "kind_of_order_is_decided_in_this_method": false}, "notes_on_the_results": {"notes": ["The Born charges, as means over directions and each element's atoms, are 2.58 for Ca, 1.60 for Cu, 2.18 for Pt and −2.00 for O. A line's dipole needn't follow from the mean Born charges, since their principal values run from 1.63 to 3.82 for Ca, from 0.70 to 2.77 for Cu, from 1.71 to 2.70 for Pt and from −3.09 to −1.16 for O.", "The remaining notes are on the crystal's structure and ground state.", "The magnetic order is undecided, since the lowest states are too close to rank with confidence.", "The gap depends on the order: in r²SCAN and on the same k-points, another state, with opposed spins and no net moment, has a gap that is 0.10 eV wider.", "Without a U, the gap in r²SCAN of a compound with moments on an open d shell can be several times too narrow."]}, "run_times": {"this_property": ["r²SCAN finite-difference Γ-point phonons with their ground state (22 atoms, 96 k-points, spin-polarised): 39 min on 16 vCPUs (AMD EPYC).", "r²SCAN single point with Berry-phase polarisation, 67 runs (22 atoms, 6×6×6 k-mesh, spin-polarised): 2.0 to 7.1 min each on 16 vCPUs, summing to 5.0 h.", "HSE06 single point (22 atoms, 32 k-points, spin-polarised): 93 s on 16 vCPUs (AMD EPYC).", "HSE06 DFPT permittivity and Born charges with their ground state (22 atoms, 32 k-points, spin-polarised): 24 min on 32 vCPUs (AMD EPYC).", "Together these used 104 vCPU-hours."]}}